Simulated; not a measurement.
{"formula": "AgCoO2", "space_group": "P6_3/mmc", "property": "doping limits", "method": {"name": "r²SCAN supercells of the charged native defects, at one k-point, corrected for their size, and set against HSE06's band edges", "program": "VASP 6.6.1, with our DFT code for the band edges and the permittivity, and pydefect 0.10.1 for the correction", "known_error": "Where two crystals' limits differed by 0.75 eV or more, the one with the lower value had reached the higher measured carrier density in 26 of 26 p-type pairs, mostly against three oxides, and 36 of 47 n-type ones, and in wide gaps the limits can be too hopeful by 0.7 eV or more."}, "notes": ["A limit is the Fermi level at which the first of these native defects costs nothing, and says nothing of whether a dopant dissolves or is shallow.", "The remaining notes are on the crystal's structure and ground state.", "r²SCAN puts Cu's and Ag's filled d levels too high, so such a compound's gap is typically 0.8 to 1.5 eV too narrow, and can close."], "structure": {"cell": {"a": 2.859, "c": 12.282}, "sites": [["Ag", "2c", "1/3", "2/3", 0.25], ["Co", "2a", 0, 0, 0], ["O", "4f", "1/3", "2/3", 0.0778]], "relaxed_in": "r²SCAN", "starting_structure": "a calculated one from the Materials Project"}, "values": {"host_band_gap_eV": 2.76, "p_type_limit_above_valence_band_eV": -0.63, "n_type_limit_below_conduction_band_eV": 0.43, "growth_for_these_limits": "the best for each doping"}, "ground_state": {"method": "r²SCAN", "program": "our DFT code", "energy_above_hull_meV_per_atom": 0, "magnetic_order": "none"}, "notes_on_the_results": {"notes": ["The limits are from vacancies of Ag, Co and O; interstitial Ag, Co and O; the antisites O on Ag, O on Co, Ag on O, Co on O, Co on Ag and Ag on Co. Net charges are in brackets, with any spin. With its electrons paired, each is taken at its usual charges, or, if it has none, at growing charges of both signs, up to one that is too great for it, and beyond 4 only as far as its ions' full charges lead. Unpaired electrons are tried where one of those states has a level for them. A listed state needn't be the defect's stable one anywhere in the gap, and at a high charge may include carriers that the host traps beside it. High spins are tried on an added Co atom, but seldom on those around a defect. The supercell has 96 atoms, and its images lie 9.9 Å apart. There, at one mean-value k-point, away from Γ, VASP relaxed 84 defect structures with PBEsol, and then, with r²SCAN, each defect's best at each charge that it held. A relaxation stops, often at its first step in the second functional, once it is predicted to gain under 4 meV more in the first or 8 meV in the second, and that gain is counted. One that runs out of steps may have up to 50 meV left. The size correction (after Kumagai and Oba) uses a static permittivity of 11.3 to 13.0 by axis.", "Aligned by the mean electrostatic potential, HSE06's valence-band top lies 1.18 eV below r²SCAN's, and its conduction-band bottom 0.53 eV above r²SCAN's, whose gap is 1.06 eV with the supercell's settings. HSE06 may make the gap of a non-magnetic compound of Co far too wide, as it does that of pyrite, FeS₂, by over 1 eV, and the limits then too deep. The chemical potentials are bounded by the crystal's competing phases, calculated in our DFT code with r²SCAN at 0 K, and by O₂ at 1000 K and 1 bar, with free energies from CODATA and the NIST-JANAF tables. Any lower form of its own formula is ignored.", "p-type limit: −0.63 eV, counted from the valence-band top into the gap, and so inside the band. Only with the Fermi level there would Co on Ag (+, spin 3/2) cost nothing. In a gap this wide, the error in that edge leaves it open whether p-type doping is hindered. This is in the growth that favours p-type doping most, with chemical potentials, counted from the elements at 0 K, of 0.00 eV for Ag, −1.79 eV for Co and −1.10 eV for O, in equilibrium with elemental Ag and O₂ gas at 1000 K and 1 bar.", "In that growth, with the Fermi level at the valence-band top, the formation energies, in the order in which the donors would pin it, are 0.63 eV for Co on Ag (+, spin 3/2), 2.69 eV for interstitial Co (2+, spin 3/2), 3.55 eV for interstitial Ag (+), 4.04 eV for Ag on O (+), 4.12 eV for interstitial Co (+, spin 1), 5.24 eV for O on Co (+) and 5.75 eV for Co on O (+, spin 1). Co on Ag (+, spin 3/2) has 2 O at 1.92 Å, where Ag had 2 O at 2.12 Å.", "n-type limit: 0.43 eV, counted from the conduction-band bottom into the gap. With the Fermi level there, the Ag vacancy (−) costs nothing. This is in the growth that favours n-type doping most, with chemical potentials, counted from the elements at 0 K, of 0.00 eV for Ag, −1.57 eV for Co and −1.21 eV for O, in equilibrium with elemental Ag and solid Co₃O₄ from the Materials Project.", "In that growth, with the Fermi level at the conduction-band bottom, the formation energies, in the order in which the acceptors would pin it, are −0.43 eV for the Ag vacancy (−), 1.31 eV for the Co vacancy (3−), 1.62 eV for the Co vacancy (2−, spin 1/2), 2.27 eV for Ag on Co (2−), 1.38 eV for O on Ag (−), 3.00 eV for interstitial O (2−), 4.52 eV for O on Co (3−), 2.36 eV for Ag on Co (−, spin 1/2), 4.75 eV for O on Co (2−, spin 1/2), 3.24 eV for interstitial O (−, spin 1/2), 5.27 eV for O on Co (−, spin 1) and 6.57 eV for Co on O (−). Around the Ag vacancy (−), its 2 nearest O (at first 2.12 Å away) move by under 0.05 Å on average.", "The O vacancy (2+), the O vacancy (+), interstitial Co (3+), O on Ag (+), O on Co (3+), O on Co (2+), Ag on O (3+), Ag on O (2+), Co on O (3+), Co on O (2+) and Co on Ag (2+) are left out, since each doesn't hold that charge here, and takes electrons from the valence band or from distant atoms. O on Ag (3−), O on Ag (2−), O on Co (5−), O on Co (4−), Ag on O (−), Co on O (3−) and Co on O (2−) are left out, since each doesn't hold that charge here, and gives electrons to the conduction band or to distant atoms. Whether a defect holds a charge was tested only in PBEsol or r²SCAN, so a state that is left out might be held with the Fermi level between r²SCAN's band edge and HSE06's. Both limits lie beyond r²SCAN's own band edges, so such a state could pin the Fermi level sooner."]}, "run_times": {"this_property": ["Our DFT code, r²SCAN single point (8 atoms, 128 k-points): 3 s on 4 vCPUs (AMD EPYC 9R45).", "Our DFT code, HSE06 single point with band energies (8 atoms, 300 k-points, bands at 4 k-points): 50 s on 16 vCPUs (Intel Xeon).", "Our DFT code, r²SCAN single point with band energies (8 atoms, 300 k-points, bands at 4 k-points): 6 s on 4 vCPUs (Intel Xeon).", "Our DFT code, r²SCAN DFPT Γ-point phonons, permittivity and Born charges with their ground state (8 atoms, 363 k-points, further k-points of its own for the field's response): 21 s on 16 vCPUs (AMD EPYC).", "pydefect, finite-size charge corrections, 110 runs: 2 to 4 s each on 4 vCPUs, summing to 4.4 min.", "Its runs, timed or not, include those on the perfect crystal, and any on an element, but not those behind its hull of competing phases."]}}